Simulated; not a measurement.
{"formula": "Rb3Nb(O2)4", "space_group": "I-42m", "property": "Seebeck coefficient against doping and temperature", "of": {"carriers": "electrons"}, "method": {"name": "Boltzmann equation at a constant relaxation time, on r²SCAN's bands with spin–orbit coupling", "program": "The DFT code and BoltzTraP2 26.3.1", "known_error": "In our only tests with gaps over 1 eV in r²SCAN, on three oxides and TiCoSb, whose gaps reach 2.2 eV, it fell short of all 14 measured coefficients, typically by a third."}, "notes": ["BoltzTraP2 interpolated the bands from 30 k-points that symmetry leaves distinct, and misses further points near the edges by about 1 meV.", "Each mass is that of one parabolic band with as many electrons and the same conductivity or Seebeck coefficient.", "The values without an axis are for grains of all orientations side by side.", "While one sign of carrier conducts, the coefficient depends on how the relaxation time changes with energy, and not on its length. The second set of values has scattering in proportion to the density of states, which in doped crystals missed measurements by more, nearly always falling short, and sometimes had the wrong sign.", "The highest power factor is sought among the dopings of 10¹⁷ to 10²¹ per cm³ that give the coefficient the carriers' own sign, and leave the Fermi level within 0.5 eV of the gap.", "Doping only moves the Fermi level in the static crystal's bands, which is crude at 10²¹ per cm³. Phonon drag and polarons are left out, and whether the crystal can be so doped or so heated isn't calculated.", "The remaining notes are on the crystal's structure and ground state.", "In a wide-gap oxide of Ti, V, Nb, Ta, Mo or W, the gap in r²SCAN is typically 0 to 15% below the measured edge of absorption, by our tests."], "structure": {"cell": {"a": 7.1, "c": 7.961}, "sites": [["Rb", "2a", 0, 0, 0], ["Rb", "4d", 0, 0.5, 0.25], ["Nb", "2b", 0, 0, 0.5], ["O", "8i", 0.1353, 0.1353, 0.3149], ["O", "8i", 0.2045, 0.2045, 0.4795]], "relaxed_in": "r²SCAN", "starting_structure": "a calculated one from the Materials Project"}, "values": {"net_doping_per_cm3": [1e+18, 1e+19, 1e+20, 1e+21], "seebeck_coefficient_microvolt_per_K": {"300 K": [-614, -416, -225, -72], "600 K": [-700, -502, -305, -116], "900 K": [-736, -538, -339, -140]}, "seebeck_coefficient_with_scattering_by_density_of_states_microvolt_per_K": {"300 K": [-548, -351, -162, -9], "600 K": [-641, -443, -246, -57], "900 K": [-689, -491, -293, -94]}, "seebeck_coefficient_by_axis_microvolt_per_K": {"a": {"300 K": [-616, -418, -227, -75], "600 K": [-703, -505, -308, -119], "900 K": [-739, -540, -342, -143]}, "c": {"300 K": [-608, -410, -218, -60], "600 K": [-689, -490, -293, -102], "900 K": [-725, -527, -329, -129]}}, "conductivity_over_relaxation_time_1e18_per_ohm_m_s": {"300 K": [0.0091, 0.091, 0.87, 5.9], "600 K": [0.0053, 0.053, 0.52, 3.8], "900 K": [0.0033, 0.033, 0.32, 2.5]}, "conductivity_over_relaxation_time_by_axis_1e18_per_ohm_m_s": {"a": {"300 K": [0.011, 0.11, 1.0, 7.1], "600 K": [0.0064, 0.064, 0.62, 4.6], "900 K": [0.004, 0.04, 0.39, 3.1]}, "c": {"300 K": [0.006, 0.06, 0.57, 3.6], "600 K": [0.0033, 0.033, 0.31, 2.2], "900 K": [0.0019, 0.019, 0.18, 1.4]}}, "fermi_level_above_the_conduction_band_bottom_eV": {"300 K": [-0.12, -0.06, 0.0, 0.1], "600 K": [-0.32, -0.2, -0.08, 0.06], "900 K": [-0.54, -0.36, -0.18, 0.01]}, "conductivity_mass_in_electron_masses": {"300 K": [3.1, 3.1, 3.2, 4.7], "600 K": [5.3, 5.3, 5.5, 7.4], "900 K": [8.6, 8.6, 8.8, 11]}, "seebeck_mass_in_electron_masses": {"300 K": [2.5, 2.5, 2.6, 2.5], "600 K": [2.5, 2.5, 2.5, 2.2], "900 K": [2.2, 2.2, 2.2, 1.9]}, "highest_power_factor_over_relaxation_time_1e10_W_per_m_K2_s": {"300 K": 5.0, "600 K": 6.7, "900 K": 5.8}, "doping_at_that_power_factor_per_cm3": {"300 K": 2e+20, "600 K": 4e+20, "900 K": 5e+20}, "seebeck_coefficient_at_that_power_factor_microvolt_per_K": {"300 K": -159, "600 K": -190, "900 K": -201}, "gap_of_these_bands_eV": 3.33}, "ground_state": {"method": "r²SCAN", "program": "dft", "energy_above_hull_meV_per_atom": 79, "magnetic_order": "none"}, "notes_on_the_results": {"notes": ["The bands have a gap of 3.33 eV, against a gap of 3.33 eV without spin–orbit coupling.", "Within 0.3 eV of their bottom, the conduction bands have minima at the zone-boundary point k = (0, 0, 1) (one valley). Here k is in the reciprocal axes of the conventional cell. Valleys with a barrier of under 15 meV between them count as one."]}, "run_times": {"this_property": ["r²SCAN+SOC single point with band energies, 2 runs (12 atoms, 75 k-points): 14 s (bands at 27 k-points) and 20 s (bands at 43 k-points) on 16 vCPUs (Intel Xeon).", "BoltzTraP2, band interpolation and Boltzmann transport (12 atoms, 14 bands, 30 irreducible k-points): 7 s on 4 vCPUs (Intel Xeon).", "BoltzTraP2, band interpolation and search for valleys (12 atoms, 14 bands, 30 irreducible k-points): 3 s on 4 vCPUs (Intel Xeon).", "Together these used 9.7 vCPU-minutes."]}}